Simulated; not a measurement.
{"formula": "MoCr5Rh6", "space_group": "P2/m", "property": "Bader charges", "method": {"name": "r²SCAN, with Bader's analysis of the density", "program": "our DFT code", "known_error": "In our tests on over 100 crystals, our DFT code's and VASP's mean charges of an element differed by 0.01 e in the median, and by about 0.3 e at most, in perchlorates, where our DFT code's match a calculation with all the electrons."}, "notes": ["A Bader charge is not an oxidation state: in a salt it's usually smaller, and in an alloy it also counts how the atoms share the space.", "Our own script averages the atoms' charges, and gives any maximum of the density on a bond between two like atoms of a non-metal or metalloid to those atoms.", "Electrons between the atoms, as in an electride, count as an atom's unless the density has a maximum there.", "The remaining notes are on the crystal's structure and ground state.", "r²SCAN puts the magnetic metals Cr, Fe and Co too low in energy beside many of their compounds, so one that has been made can seem unstable, most of all where that element is among its competing phases.", "r²SCAN can give a metal moments that are too large, or that the real one lacks, and can choose the wrong order.", "r²SCAN's large moments on Cr made several metals' volumes over 5% too large in our tests."], "values": {"mean_charges_e": {"Mo": 0.72, "Cr": 0.81, "Rh": -0.79}, "mean_basin_volumes_Å3": {"Mo": 13.5, "Cr": 10.4, "Rh": 16.6}}, "structure": {"cell": {"a": 4.594, "b": 5.465, "c": 6.593, "beta": 92.53}, "sites": [["Mo", "1a", 0, 0, 0], ["Cr", "1b", 0, 0.5, 0], ["Cr", "2m", 0.3431, 0, 0.6621], ["Cr", "2n", 0.3387, 0.5, 0.6687], ["Rh", "2j", 0.5, 0.2495, 0], ["Rh", "4o", 0.1589, 0.2503, 0.3313]], "relaxed_in": "r²SCAN", "starting_structure": "a calculated one from the Alexandria database"}, "ground_state": {"method": "r²SCAN", "program": "our DFT code", "energy_above_hull_meV_per_atom": 27, "magnetic_order": "antiferromagnetic"}, "run_times": {"this_property": ["Our DFT code, r²SCAN single point with Bader charges (24 atoms, 280 k-points, spin-polarised): 2.2 min on 16 vCPUs (Intel Xeon)."]}}